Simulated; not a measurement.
{"formula": "Sr2Mg", "space_group": "P4/mmm", "property": "optical response and colour of a metal", "method": {"name": "r²SCAN", "program": "dft", "known_error": "In our tests on 21 metals, its reflectance near 633 nm missed the measured one by 4 percentage points in the median, but by 19 to 28 in copper, TiN and AuAl₂, and in an earlier test by 38 in VN."}, "notes": ["The spectrum is that of independent particles, without local fields or spin–orbit coupling. The free electrons' damping isn't calculated, but taken as 0.1 eV. The transitions between bands are smeared by 0.1 eV, and their lifetimes, which would smooth peaks and dips, are left out.", "A reflectance is a flat surface's at normal incidence, and the colour is that of its mirror reflection in daylight. They and ε are means over polarisations. The film is free-standing and has that mean ε, and the sunlight is AM1.5G. The sphere is far smaller than the wavelength, and a value for a range is a mean over photon energy. The dip is the lowest clear local minimum from 390 to 750 nm, and its place is only rough.", "The lowest plasmon is taken as the first energy at which ε₁ rises through zero with an ε₂ under 2, or under 5 if that zero is sharp. The strongest peak of energy loss can lie far higher."], "structure": {"cell": {"a": 4.231, "c": 14.587}, "sites": [["Sr", "1a", 0, 0, 0], ["Sr", "1d", 0.5, 0.5, 0.5], ["Sr", "2g", 0, 0, 0.2839], ["Mg", "2h", 0.5, 0.5, 0.1426]], "relaxed_in": "r²SCAN", "starting_structure": "a calculated one from the Alexandria database"}, "values": {"unscreened_plasma_energy_of_free_electrons_eV": 3.43, "least_unscreened_plasma_energy_over_polarisations_eV": 3.05, "polarisation_of_plasmon_and_onset": "across c", "lowest_plasmon_eV": 7.99, "interband_onset_eV": null, "reflectance_percent": {"450 nm": 58, "550 nm": 46, "633 nm": 65, "650 nm": 69}, "permittivity_at_633_nm": {"ε1": -5.8, "ε2": 4.3}, "dip_in_reflectance": {"wavelength_nm": 550, "reflectance_percent": 46}, "interband_ε2": {"0.5 eV": 58, "0.75 eV": 24, "1 eV": 21, "1.25 eV": 14, "1.5 eV": 10, "2 eV": 4.2, "3 eV": 3.6, "5 eV": 1.3}, "plasmonic_quality_−ε1/ε2_at_633_nm": 1.3, "colour_CIELAB": {"L*": 77, "a*": 11, "b*": -6, "C*": 13}, "sunlight_absorbed_by_an_opaque_piece_percent": 33, "daylight_through_a_10_nm_film_percent": 54, "width_of_hyperbolic_range_eV": 0.0, "absorption_of_a_small_sphere_in_water_um2_per_um3": {"400 to 700 nm": 49, "700 to 1350 nm": 7.2}, "mean_interband_ε2_from_800_to_2500_nm": 22}, "ground_state": {"method": "r²SCAN", "program": "dft", "energy_above_hull_meV_per_atom": 28, "magnetic_order": "none"}, "notes_on_the_results": {"notes": ["The free electrons' plasma energy is 3.43 eV (3.6 across c and 3.1 along c). The plasmon is given for light polarised across c, where the crystal conducts best. With the transitions between bands, the lowest plasmon lies at 7.99 eV, where that polarisation's ε₁ rises through zero and ε₂, with the free electrons' part, is 0.40. By axis, the lowest plasmons are: 7.99 eV across c and none under 8 eV along c.", "Up to 8 eV, the mean ε₂ of the transitions between bands has local peaks of 7.2 at 2.4 eV and 1.6 at 6.0 eV. For light polarised across c, the ε₂ of the transitions between bands is already over 1 at 0.3 eV, the lowest energy that is looked at, so no onset is given. A clear window, in which it stays under 1 just above the plasmon, is looked for only where the plasmon lies under 5 eV.", "At 633 nm, by axis, ε is −6.8 + 4.4i across c and −3.8 + 4.2i along c. Depending on the polarisation, it reflects 70% across c and 55% along c, a contrast of 15 points.", "Between 0.5 and 5 eV, a small sphere of it in water absorbs with its most prominent peak at 3.84 eV, where its cross-section for each volume is 169 μm² per μm³ and ε is −3.1 + 1.9i for the polarisation that absorbs most. The sphere's plasmon needs ε₁ near −3.5 and a small ε₂."]}, "run_times": {"this_property": ["r²SCAN single point with independent-particle optics (6 atoms, 256 k-points, 128-point k-mesh for the optics, 120 bands, k·p interpolation between the k-points): 45 s on 4 vCPUs (AMD EPYC)."]}}